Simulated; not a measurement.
{"formula": "AuAsS", "space_group": "Pca2_1", "property": "band gap", "method": {"name": "HSE06, without phonons or spin–orbit coupling, but for the values that name the coupling", "program": "dft"}, "notes": ["HSE06's band edges were sought on its k-mesh, at points where the ground state's bands lie at or near their edges, and where its own levels pointed to a narrower gap. So a place that symmetry doesn't fix is usually taken from those bands, and is only rough.", "The change that spin–orbit coupling makes to the gap is from HSE06 made self-consistent with it.", "Coordinates of k are in the reciprocal axes of the conventional cell."], "structure": {"cell": {"a": 7.948, "b": 5.825, "c": 5.666}, "sites": [["Au", "4a", 0.0016, 0.2494, 0], ["As", "4a", 0.0988, 0.1393, 0.4011], ["S", "4a", 0.0871, 0.6406, 0.1033]], "relaxed_in": "r²SCAN+rVV10", "starting_structure": "a calculated one from the Alexandria database"}, "values": {"band_gap_eV": 0.85, "gap_type": "indirect", "valence_top_at": "near k = (0, 0, 0.29)", "conduction_bottom_at": "near k = (0, 0.5, 0.32)", "least_direct_gap_eV": 1.18, "least_direct_gap_at": "near k = (0, 0.41, 0.3)", "band_gap_with_spin_orbit_eV": 0.86, "least_direct_gap_with_spin_orbit_eV": 1.09}, "ground_state": {"method": "r²SCAN+rVV10", "program": "dft", "energy_above_hull_meV_per_atom": 5, "band_gap_eV": 0.52, "band_gap_with_spin_orbit_eV": 0.52, "magnetic_order": "none"}, "notes_on_the_results": {"on_the_method": {"known_error": "In our tests on 27 semiconductors to which it gave under 1 eV, HSE06 missed the measured gap by 0.2 eV on average."}}, "run_times": {"this_property": ["HSE06 single point with band energies, 2 runs (12 atoms): 33 s (3×3×3 k-mesh, bands at 3 k-points) and 49 s (64 k-points, bands at 4 k-points) on 16 vCPUs (AMD EPYC).", "HSE06+SOC single point with band energies (12 atoms, 3×3×3 k-mesh, bands at 3 k-points): 3.2 min on 32 vCPUs (AMD EPYC).", "Together these used 2.1 vCPU-hours."]}}